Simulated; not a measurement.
{"formula": "Na", "space_group": "Im-3m", "property": "Bader charges", "method": {"name": "r²SCAN, with Bader's analysis of the density", "program": "our DFT code", "known_error": "In our tests on over 100 crystals, our DFT code's and VASP's mean charges of an element differed by 0.01 e in the median, and by about 0.3 e at most, in perchlorates, where our DFT code's match a calculation with all the electrons."}, "notes": ["A Bader charge is not an oxidation state: in a salt it's usually smaller, and in an alloy it also counts how the atoms share the space.", "Our own script averages the atoms' charges, and gives any maximum of the density on a bond between two like atoms of a non-metal or metalloid to those atoms.", "Electrons between the atoms, as in an electride, count as an atom's unless the density has a maximum there."], "caution": "Some of these results are doubtful; see the notes after them.", "values": {"mean_charges_e": {"Na": null}, "mean_basin_volumes_Å3": {"Na": 33.4}, "electrons_outside_the_atoms_per_formula_unit": null}, "structure": {"cell": {"a": 4.224}, "sites": [["Na", "2a", 0, 0, 0]], "relaxed_in": "r²SCAN", "starting_structure": "a measured one from the Crystallography Open Database"}, "ground_state": {"method": "r²SCAN", "program": "our DFT code", "energy_above_hull_meV_per_atom": 0, "magnetic_order": "none"}, "notes_on_the_results": {"notes": ["The density has maxima away from the nuclei, whose 0.13 electrons per formula unit belong to no atom.", "Some are so faint that a small change of the density could remove them. Na has +0.13 e with them and about +0.00 without, so its charge is not settled.", "The basins leave out 11% of the cell, where the density is under 0.001 electrons per bohr³ or belongs to no atom."]}, "run_times": {"this_property": ["Our DFT code, r²SCAN single point with Bader charges (1 atom, 18×18×18 k-mesh): 2 s on 4 vCPUs (AMD EPYC)."]}}